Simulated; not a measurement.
{"formula": "TlCeNiSe3", "space_group": "P2_1/m", "property": "magnetic ground state among collinear orders", "method": {"name": "r²SCAN+rVV10", "program": "dft", "known_error": "On compounds of Ce, Yb and the actinides in our tests, it told rightly whether a magnet has a net moment or is an antiferromagnet in 29 of 41, and gave moments to 30 of 43 that have no magnetic order. Its competing phases and elements may have used any of our builds. Put on one zero, their energies agreed within 0.13 meV per atom in nine of ten, but about one magnetic run in fifty ended in another state."}, "notes": ["The moments are spins alone, and a site's is that within a sphere whose radius is about 0.4 of its atom's shortest bond.", "A label such as Se1 counts that element's sites, in the structure's order.", "r²SCAN leaves the 4f electron of trivalent Ce at the Fermi level, which can make an insulator a metal. A partly filled 4f shell has several states in r²SCAN, and a calculation can end in one that is up to 0.1 eV per atom above the lowest.", "Plain r²SCAN's moments in the antiferromagnetic metals that we tested were about right where the measured ones are large, but 1 to 2 μB too high where those are about 2 μB or less. Plain r²SCAN also gives moments, small or large, to many metals that have no magnetic order.", "Without a U, r²SCAN+rVV10 can turn an insulating sulfide or selenide with moments into a metal, as r²SCAN did GaV₄S₈ in our tests, though most such metals had no gap in HSE06 either.", "The moment on Ce is the spin alone, without the orbital moment, which opposes the spin and is usually larger."], "caution": "Some of these results are doubtful; see the notes after them.", "structure": {"cell": {"a": 9.112, "b": 4.119, "c": 9.228, "beta": 105.29}, "sites": [["Tl", "2e", 0.1894, 0.25, 0.2206], ["Ce", "2e", 0.6743, 0.25, 0.1627], ["Ni", "2e", 0.0806, 0.25, 0.585], ["Se", "2e", 0.1089, 0.25, 0.8538], ["Se", "2e", 0.5511, 0.25, 0.8346], ["Se", "2e", 0.8116, 0.25, 0.4838]], "relaxed_in": "r²SCAN+rVV10", "starting_structure": "a calculated one from the Alexandria database"}, "values": {"magnetic_order": "antiferromagnetic", "kind_of_order_is_decided_in_this_method": false, "net_moment_μB_per_formula_unit": 0.0, "site_moments_μB": {"Ce": [0.62, -0.62], "Ni": [1.16, -1.16], "Se1": [0.06, -0.06], "Se2": [0.03, -0.03], "Se3": [0.16, -0.16]}, "list_of_orders": [{"order": "the ground state's order (spins opposed in none of the Ni–Ni pairs at 2.76 Å, none of the Ce–Ce pairs at 4.28 Å, all of the Ce–Ni pairs at 3.43 Å and none at 7.26 Å)", "energy_meV_per_magnetic_atom": -18.0}, {"order": "spins opposed in none of the Ni–Ni pairs at 2.76 Å, all of the Ce–Ce pairs at 4.28 Å, all of the Ce–Ni pairs at 3.43 Å and none at 7.26 Å", "energy_meV_per_magnetic_atom": -18.0}, {"order": "Ce opposed to Ni (spins opposed in none of the Ni–Ni pairs at 2.76 Å, none of the Ce–Ce pairs at 4.28 Å, all of the Ce–Ni pairs at 3.43 Å and all at 7.26 Å)", "energy_meV_per_magnetic_atom": -16.0}, {"order": "parallel spins", "energy_meV_per_magnetic_atom": 0}, {"order": "spins opposed in all of the Ni–Ni pairs at 2.76 Å, none of the Ce–Ce pairs at 4.28 Å, all of the Ce–Ni pairs at 3.43 Å and all at 7.26 Å (0.9 μB on Ni)", "energy_meV_per_magnetic_atom": 28}]}, "ground_state": {"method": "r²SCAN+rVV10", "program": "dft", "energy_above_hull_meV_per_atom": 86}, "notes_on_the_results": {"notes": ["By their coarse meshes of k-points, the list's energies can be several meV off.", "The magnetic order is undecided, since the lowest states are too close to rank with confidence. One of them has a net moment of 1.0 μB per formula unit, and the values are for another. Ni spins are parallel out to 8.24 Å, and opposed in all of the Ni–Ni pairs at 8.43 Å and in all at 8.45 Å. Ce spins are parallel out to 7.23 Å, and opposed in all of the Ce–Ce pairs at 7.61 Å and in none at 7.67 Å.", "This is the lowest state found from 27 collinear starts. The list's distances and energies, per Ce or Ni atom, are from rougher runs with fewer k-points, on the structure relaxed from parallel spins. With the two compared states relaxed and with the full k-points, this state lies 22 meV per Ce or Ni atom below parallel spins. The list leaves out further states, from −9.6 up.", "Its bands and formation energy have no values with spin–orbit coupling, since the run with it ended with other moments than the run without, which may or may not be the coupling's doing.", "The sizes of their spin moments in μB with the coupling, and in brackets without it, are: Ce 0.69 (0.62), Ni 1.11 (1.16), Se 0.02 to 0.14 (0.03 to 0.16).", "The ground state leaves out spin–orbit coupling, which would change its few states at the Fermi level."]}}